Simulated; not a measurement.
{"title": "GeH₄(g) → GeH₃* + H*, at the two atoms of one dimer (bare Si and bare Si) on Si(001)-2×1, strained by +1.5% in its plane", "sort": "dissociative adsorption", "process": "epitaxy on Si from the vapour, or its doping, pretreatment or contamination", "equation": "GeH₄(g) → GeH₃* + H*", "surface": "Si(001)-2×1, strained by +1.5% in its plane: rows of dimers, eight to a cell. It is clean. The site is the two atoms of one dimer (Si and Si), which are bare. In the equation, * marks a group on the surface.", "molecules": ["germane"], "series": [{"series": "dissociative adsorption, as the strain changes (reaction: GeH₄(g) → GeH₃* + H*; crystal: Si; face: (001)-2×1; cover of the other sites: none; at the two atoms of one dimer (bare Si and bare Si))", "what_changes": "the strain", "here": "strained by +1.5% in its plane"}, {"series": "dissociative adsorption, as the reaction changes (crystal: Si; face: (001)-2×1; cover of the other sites: none; strain: strained by +1.5% in its plane; at the two atoms of one dimer (bare Si and bare Si))", "what_changes": "the reaction", "here": "GeH₄(g) → GeH₃* + H*"}, {"series": "dissociative adsorption, as the crystal changes (reaction: GeH₄(g) → GeH₃* + H*; face: (001)-2×1; cover of the other sites: none; site: the two atoms of one dimer; strain: strained by +1.5% in its plane)", "what_changes": "the crystal", "here": "Si, at the two atoms of one dimer (bare Si and bare Si)"}], "method": {"slab": "The slab has 7 atomic layers, and was built, before its strain, at the bulk's r²SCAN+rVV10 lattice constants. Its lowest two layers are held, as is the underside's ending of H. The top's reconstruction and cover were chosen, and weren't tested against others. For this record DFT relaxed all but the 64 held atoms of the slab's 144 (Si₁₁₂H₃₂), in a periodic cell of 15.61 by 15.61 Å at 90° (2.44 nm²) that is 25 Å high.", "dft": "Plane-wave PAW DFT in our DFT code, with a cutoff of 510 eV (around which the plane waves fade out), the single k-point (0.25, 0.25), Gaussian smearing of 0.02 eV and a dipole correction. Each gas is one molecule in a box, at the same cutoff. Structures were converged on r²SCAN+rVV10's own forces, to 0.03 eV/Å unless a doubt says otherwise, by our optimiser, in which a learned potential only chooses the next point. Each energy is then a single point with a search for lower electronic states, magnetic ones included. The values in HSE06-D3(BJ), rev-vdW-DF2 and RPBE are such single points on r²SCAN+rVV10's structures, and not those methods' own minima or saddles. RPBE has no dispersion term, so can put a state that dispersion binds, as it does a large adsorbed molecule, far too high.", "search": "Paths were searched with the potential PET-MAD (PET-MAD-S 1.6, learned from r²SCAN without spin), with D3(BJ) added. From 2 choices of reacting atoms it relaxed 191 poses with the bonds half made, tried to climb from 4 of them to saddles, and drove the bonds from 20 other starts, and found 12 paths, repeats included. Some of those tries were on this slab with its other bare atoms of group IV capped by H, since the potential can let them catch the fragments. A saddle from there was only a first guess on the bare slab. 3 of the lowest paths were then tried in DFT. The record gives one that runs downhill from the gas if there is one, and otherwise the lowest, preferring those without side reactions. Each saddle has a negative curvature in DFT, and was followed down on both sides. A lower path, or another reaction altogether, may exist. Any barrier between the gas and the path's start wasn't searched for in DFT.", "zero_point_terms": "They are harmonic, from the vibrations of 11 atoms at and around the reacting bonds, with all the others held. Each is for r²SCAN+rVV10's own states, and needn't suit a method whose value is between others.", "warnings": "The optimiser's points go through the program's interface for dynamics, which can warn of a trajectory's energy whenever the search jumps to an unrelated structure. A real change of electronic state at a given structure shows against its single point, and is then listed as a doubt."}, "known_errors": ["This sort of step missed our check against measurements. Against 3 measured activation energies of hydrides' and HCl's sticking on Si(001) and Ge(001), with zero-point terms added and the lowest of our mechanisms for each, r²SCAN+rVV10 was off by 0.33 eV on average (98% of their mean size), and too low in each. On the same structures the error was 0.26 eV (77%) in HSE06-D3(BJ), 0.21 eV (62%) in rev-vdW-DF2, 0.19 eV (57%) in RPBE. An apparent activation energy of sticking is only a rough measure of the saddle's energy from the gas.", "In 94 random steps of this kind, a second search with two to four times the tries found a path more than 0.1 eV lower, or one with no barrier, in 6, where barriers averaged 1.0 eV. Six slower ones hadn't ended, and neither search can find a mechanism that wasn't among its routes.", "On our structures, mostly of non-metals, VASP's single points repeated 133 of r²SCAN+rVV10's barriers to 0.008 eV on average (1% of their mean size), and 159 reaction energies to 0.012 eV (1%). A finer k-mesh moved such values by under 0.01 eV on average (under 1%), and by 0.17 eV at most.", "Energies are electronic ones, extrapolated to no smearing, with no zero-point, thermal or entropy terms and no spin–orbit coupling. They hold for this slab and coverage, and the slab's size wasn't varied for this case."], "reacting_bonds": {"site_and_mechanism": "GeH₃ goes to a surface Si atom and H to the other", "bonds_to_form": ["Ge145–Si12", "H146–Si11"], "bonds_to_break": ["Ge145–H146"]}, "outcome": "One saddle was found on the path.", "values": [{"quantity": "barrier", "definition": "The energy of the saddle less that of the adsorbed complex. The path itself starts 0.03 eV above the latter, and no barrier between those two was calculated.", "eV": {"r²SCAN+rVV10": 0.31, "HSE06-D3(BJ)": 0.36, "rev-vdW-DF2": 0.34, "RPBE": 0.18}, "agreement": "The slab's 3 methods with dispersion span 0.05 eV, or 16% of r²SCAN+rVV10's value.", "zero_point_term_to_add_eV": {"r²SCAN+rVV10": -0.03}}, {"quantity": "saddle's energy from the gas", "definition": "The energy of the saddle less that of the reactants apart. It's negative where the saddle lies below the gas's level.", "eV": {"r²SCAN+rVV10": -0.17, "HSE06-D3(BJ)": -0.24, "rev-vdW-DF2": -0.1, "RPBE": 0.25}, "agreement": "The slab's 3 methods with dispersion agree on the sign, and span 0.14 eV, or 82% of r²SCAN+rVV10's value. RPBE, without dispersion, has the opposite sign to r²SCAN+rVV10.", "zero_point_term_to_add_eV": {"r²SCAN+rVV10": 0.0}}, {"quantity": "reverse barrier", "definition": "The energy of the saddle less that of the path's end.", "eV": {"r²SCAN+rVV10": 2.23, "HSE06-D3(BJ)": 2.2, "rev-vdW-DF2": 2.07, "RPBE": 2.07}, "agreement": "The slab's 3 methods with dispersion span 0.16 eV, or 7% of r²SCAN+rVV10's value.", "zero_point_term_to_add_eV": {"r²SCAN+rVV10": -0.05}}, {"quantity": "largest rise", "definition": "Each method's own largest rise from one state to a later one, between the reactants and the products, among the states that it calculated. In r²SCAN+rVV10 it's from the adsorbed complex to the saddle.", "eV": {"r²SCAN+rVV10": 0.31, "HSE06-D3(BJ)": 0.36, "rev-vdW-DF2": 0.34, "RPBE": 0.25}, "agreement": "The slab's 3 methods with dispersion span 0.05 eV, or 16% of r²SCAN+rVV10's value.", "zero_point_term_to_add_eV": {"r²SCAN+rVV10": -0.03}}, {"quantity": "adsorption energy", "definition": "The energy of the adsorbed complex less that of the reactants apart. It's negative where the gas binds, before it reacts. Only places near the reacting sites were searched.", "eV": {"r²SCAN+rVV10": -0.48, "HSE06-D3(BJ)": -0.59, "rev-vdW-DF2": -0.44, "RPBE": 0.07}, "agreement": "The slab's 3 methods with dispersion agree on the sign, and span 0.15 eV, or 31% of r²SCAN+rVV10's value. RPBE, without dispersion, has the opposite sign to r²SCAN+rVV10.", "zero_point_term_to_add_eV": {"r²SCAN+rVV10": 0.03}}, {"quantity": "reaction energy", "definition": "The energy of the path's end less that of the reactants apart. It's negative where the step releases energy. The product is the minimum in which this path ends, and may not be the lowest.", "eV": {"r²SCAN+rVV10": -2.4, "HSE06-D3(BJ)": -2.44, "rev-vdW-DF2": -2.17, "RPBE": -1.82}, "agreement": "The slab's 3 methods with dispersion agree on the sign, and span 0.27 eV, or 11% of r²SCAN+rVV10's value. RPBE, without dispersion, has the same sign as r²SCAN+rVV10.", "zero_point_term_to_add_eV": {"r²SCAN+rVV10": 0.05}}], "rate_constants": {"about": "log₁₀ of rates in s⁻¹ over one saddle at one site, by harmonic transition-state theory. Each takes its method's energies, and r²SCAN+rVV10's quantum vibrations of the atoms that the zero-point terms cover, with those under 50 cm⁻¹ raised to that. The spread is that of the methods with dispersion. It isn't the whole error, since tunnelling, other paths, anharmonic motion and the other atoms' entropy are left out. None is given where a barrier is too low for the theory, or from a molecule that the method binds by under 3kT. They haven't been checked against measurements, and aren't rates of growth or etching.", "tables": [{"of": "From the gas over the saddle. It's for a free site and an ideal gas at 1 Torr, and holds while adsorbed molecules mostly desorb again. None is given where they would mostly fill the site.", "rates": [{"celsius": 400, "log10_per_second": {"r²SCAN+rVV10": 3.6, "HSE06-D3(BJ)": 4.1, "rev-vdW-DF2": 3.1, "RPBE": 0.5}, "spread_in_decades": 1.0}, {"celsius": 600, "log10_per_second": {"r²SCAN+rVV10": 3.5, "HSE06-D3(BJ)": 3.9, "rev-vdW-DF2": 3.1, "RPBE": 1.1}, "spread_in_decades": 0.8}, {"celsius": 800, "log10_per_second": {"r²SCAN+rVV10": 3.5, "HSE06-D3(BJ)": 3.8, "rev-vdW-DF2": 3.1, "RPBE": 1.5}, "spread_in_decades": 0.7}, {"celsius": 1000, "log10_per_second": {"r²SCAN+rVV10": 3.5, "HSE06-D3(BJ)": 3.7, "rev-vdW-DF2": 3.2, "RPBE": 1.8}, "spread_in_decades": 0.5}]}, {"of": "From the adsorbed complex over the saddle. The molecule can desorb instead, so this doesn't rank gases by how readily they react.", "rates": [{"celsius": 400, "log10_per_second": {"r²SCAN+rVV10": 10.1, "HSE06-D3(BJ)": 9.7, "rev-vdW-DF2": 9.8, "RPBE": null}, "spread_in_decades": 0.4}, {"celsius": 600, "log10_per_second": {"r²SCAN+rVV10": 10.6, "HSE06-D3(BJ)": 10.3, "rev-vdW-DF2": 10.4, "RPBE": null}, "spread_in_decades": 0.3}, {"celsius": 800, "log10_per_second": {"r²SCAN+rVV10": 10.9, "HSE06-D3(BJ)": 10.7, "rev-vdW-DF2": 10.8, "RPBE": null}, "spread_in_decades": 0.2}, {"celsius": 1000, "log10_per_second": {"r²SCAN+rVV10": 11.1, "HSE06-D3(BJ)": 11.0, "rev-vdW-DF2": 11.0, "RPBE": null}, "spread_in_decades": 0.1}]}, {"of": "Backwards from the path's end over the saddle.", "rates": [{"celsius": 400, "log10_per_second": {"r²SCAN+rVV10": -3.9, "HSE06-D3(BJ)": -3.6, "rev-vdW-DF2": -2.7, "RPBE": -2.7}, "spread_in_decades": 1.2}, {"celsius": 600, "log10_per_second": {"r²SCAN+rVV10": -0.1, "HSE06-D3(BJ)": 0.1, "rev-vdW-DF2": 0.8, "RPBE": 0.8}, "spread_in_decades": 0.9}, {"celsius": 800, "log10_per_second": {"r²SCAN+rVV10": 2.3, "HSE06-D3(BJ)": 2.4, "rev-vdW-DF2": 3.0, "RPBE": 3.0}, "spread_in_decades": 0.7}, {"celsius": 1000, "log10_per_second": {"r²SCAN+rVV10": 3.9, "HSE06-D3(BJ)": 4.0, "rev-vdW-DF2": 4.5, "RPBE": 4.5}, "spread_in_decades": 0.6}]}]}, "notes": ["HSE06-D3(BJ)'s values are less sure, since the program warned of the surface before the step, the saddle, the path's end and the adsorbed complex (dispersion reference change)."], "states": {"about": "All of these are r²SCAN+rVV10's, unless a key names another method. An atom's number is its place in the cell, and a bonded neighbour is any atom within about 1.3 times the sum of the covalent radii, which at a saddle can be a mere contact. Energies count from the surface before the step, with any arriving gas far away. An imaginary wavenumber is from DFT's curvature along a direction that the optimiser's model gave, so its size is a lower limit. Stiff vibrations are the harmonic ones above 1300 cm⁻¹, of the atoms around the reacting bonds alone. Bader's charges are left out where their basins were doubtful, and on a slab with covalent bonds between like atoms, where their signs can mislead. Löwdin's are on another scale, and are too positive by the electrons that their orbitals miss, as their mean shows. A slab's gap and edges are those of the whole thin slab at its k-points, surface states and underside included, so they aren't the material's own. Those points omit Γ, so they can overstate even the slab's gap, and serve only to compare states. Where a molecule has no bound empty level, its LUMO is a state of its box. The dipole is the whole cell's, and is positive where its positive end is on top.", "in_order": [{"state": "the surface before the step", "is": "a minimum", "bonded_neighbours_Å": {"Si11": "Si12 2.33, Si27 2.35, Si23 2.35", "Si12": "Si11 2.33, Si24 2.39, Si28 2.39"}, "loewdin_charges_e": {"Si11": 0.23, "Si12": -0.12, "mean of all atoms": 0.04}, "gap_eV": {"r²SCAN+rVV10": 0.42, "HSE06-D3(BJ)": 0.79}, "band_edges_from_the_vacuum_eV": {"r²SCAN+rVV10": {"highest_filled": -5.27, "lowest_empty": -4.85}, "HSE06-D3(BJ)": {"highest_filled": -5.43, "lowest_empty": -4.64}}, "dipole_e_Å": -0.34}, {"state": "the arriving gas", "is": "a molecule of GeH₄", "lengths_Å": {"Ge145–H146": 1.52}, "stiff_vibrations_per_cm": [2165, 2175, 2176, 2176], "bonded_neighbours_Å": {"Ge145": "H146 1.52, H149 1.52, H148 1.52, H147 1.52", "H146": "Ge145 1.52"}, "loewdin_charges_e": {"Ge145": 0.39, "H146": -0.04, "mean of all atoms": 0.04}, "homo_lumo_gap_eV": {"r²SCAN+rVV10": 8.5, "HSE06-D3(BJ)": 8.66}}, {"state": "the adsorbed complex", "is": "a minimum off the path, the lowest that was found with the gas whole, which may lie at another site", "energy_eV": -0.48, "lengths_Å": {"Ge145–H146": 1.62, "H146–Si11": 1.78, "Ge145–Si11": 3.07}, "stiff_vibrations_per_cm": [1661, 2162, 2199, 2214], "bonded_neighbours_Å": {"Si11": "H146 1.78, Si23 2.37, Si27 2.37, Si12 2.41", "Ge145": "H147 1.51, H149 1.51, H148 1.52, H146 1.62", "H146": "Ge145 1.62, Si11 1.78"}, "loewdin_charges_e": {"Si11": 0.23, "Ge145": 0.52, "H146": -0.05, "mean of all atoms": 0.04}, "gap_eV": {"r²SCAN+rVV10": 0.45, "HSE06-D3(BJ)": 0.82}, "dipole_e_Å": -0.01}, {"state": "the path's start", "is": "a minimum", "energy_eV": -0.45, "lengths_Å": {"Ge145–Si12": 3.78, "H146–Si11": 1.78, "Ge145–H146": 1.61}}, {"state": "the saddle", "is": "a saddle", "energy_eV": -0.17, "lengths_Å": {"Ge145–Si12": 2.99, "H146–Si11": 1.6, "Ge145–H146": 1.81}, "angles_deg": {"H146–Ge145–Si12": 74, "Ge145–H146–Si11": 123}, "imaginary_wavenumber_per_cm": 210, "stiff_vibrations_per_cm": [1675, 2080, 2151, 2193], "bonded_neighbours_Å": {"Si11": "H146 1.60, Si23 2.37, Si27 2.37, Si12 2.40", "Si12": "Si28 2.39, Si24 2.39, Si11 2.40, Ge145 2.99", "Ge145": "H149 1.52, H148 1.52, H147 1.54, H146 1.81, Si12 2.99", "H146": "Si11 1.60, Ge145 1.81"}, "loewdin_charges_e": {"Si11": 0.21, "Si12": -0.17, "Ge145": 0.5, "H146": -0.05, "mean of all atoms": 0.04}, "gap_eV": {"r²SCAN+rVV10": 0.46, "HSE06-D3(BJ)": 0.83}, "dipole_e_Å": 0.05}, {"state": "the path's end", "is": "a minimum", "energy_eV": -2.4, "lengths_Å": {"Ge145–Si12": 2.39, "H146–Si11": 1.49, "Ge145–H146": 3.92}, "stiff_vibrations_per_cm": [2117, 2130, 2146, 2159], "bonded_neighbours_Å": {"Si11": "H146 1.49, Si23 2.38, Si27 2.38, Si12 2.41", "Si12": "Si28 2.37, Si24 2.37, Si11 2.41, Ge145 2.39", "Ge145": "H147 1.52, H149 1.53, H148 1.53, Si12 2.39", "H146": "Si11 1.49"}, "loewdin_charges_e": {"Si11": 0.16, "Si12": 0.05, "Ge145": 0.26, "H146": -0.04, "mean of all atoms": 0.04}, "gap_eV": {"r²SCAN+rVV10": 0.48, "HSE06-D3(BJ)": 0.85}, "dipole_e_Å": -0.24}]}, "structures": {"about": "Positions in Å of the reacting groups and the atoms that hold them, with the vacuum along +z. The slab is periodic in its plane, so two bonded atoms may be printed a cell apart. The minima and saddles are r²SCAN+rVV10's.", "the path's start": "Si11 8.73 7.80 14.58; Si12 11.06 7.80 15.20; Si23 7.93 5.76 13.69; Si24 11.58 5.97 13.72; Si27 7.93 9.85 13.69; Si28 11.58 9.63 13.72; Ge145 8.18 7.82 17.66; H146 7.81 7.80 16.10; H147 6.80 7.82 18.29; H148 8.97 6.55 17.90; H149 8.97 9.09 17.88", "the saddle": "Si11 8.65 7.80 14.64; Si12 11.01 7.80 15.08; Si23 7.93 5.76 13.68; Si24 11.60 5.94 13.71; Si27 7.93 9.85 13.68; Si28 11.60 9.67 13.71; Ge145 9.34 7.76 17.56; H146 8.18 7.80 16.17; H147 8.00 7.74 18.32; H148 10.06 6.45 17.81; H149 10.06 9.06 17.87", "the path's end": "Si11 8.50 7.80 14.88; Si12 10.91 7.80 14.91; Si23 7.93 5.81 13.71; Si24 11.58 5.90 13.67; Si27 7.93 9.79 13.71; Si28 11.58 9.71 13.67; Ge145 11.85 7.81 17.11; H146 8.02 7.80 16.29; H147 10.75 7.84 18.16; H148 12.69 6.55 17.32; H149 12.74 9.03 17.29"}, "run_times": ["relaxations with the learned potential PET-MAD and D3(BJ) (144 atoms): 79 s on 8 vCPUs (AMD EPYC).", "r²SCAN+rVV10 relaxation in our DFT code, with the learned potential PET-MAD choosing the steps, 5 runs (144 to 149 atoms): 87 to 318 s each on 16 vCPUs (AMD EPYC).", "r²SCAN+rVV10 single point in our DFT code, with a search for lower electronic states, 8 runs (144 to 149 atoms): 161 to 245 s each on 16 vCPUs (AMD EPYC).", "search for the step's paths with the learned potential PET-MAD and D3(BJ), 2 runs (149 to 163 atoms): 3,232 to 3,982 s each on 16 vCPUs (AMD EPYC).", "r²SCAN+rVV10 relaxation of a molecule in our DFT code, with the learned potential PET-MAD choosing the steps (5 atoms): 18 s on 8 vCPUs (AMD EPYC).", "r²SCAN+rVV10 single point of a molecule in our DFT code, with a search for lower electronic states (5 atoms): 19 s on 8 vCPUs (AMD EPYC).", "r²SCAN+rVV10 search for saddles and their ends in our DFT code, with the learned potential PET-MAD choosing the steps (149 atoms): 1,167 s on 16 vCPUs (Intel Xeon).", "rev-vdW-DF2 single point of a molecule in our DFT code, with a search for lower electronic states (5 atoms): 11 s on 8 vCPUs (AMD EPYC).", "RPBE single point of a molecule in our DFT code, with a search for lower electronic states (5 atoms): 6 s on 8 vCPUs (AMD EPYC).", "HSE06-D3(BJ) single point of a molecule in our DFT code, with a search for lower electronic states (5 atoms): 16 s on 8 vCPUs (AMD EPYC).", "rev-vdW-DF2 single point in our DFT code, with a search for lower electronic states (144 atoms): 112 s on 16 vCPUs (AMD EPYC).", "RPBE single point in our DFT code, with a search for lower electronic states (144 atoms): 58 s on 16 vCPUs (AMD EPYC).", "HSE06-D3(BJ) single point in our DFT code, with a search for lower electronic states (144 atoms): 27 s on one H200.", "rev-vdW-DF2 single points on 3 structures in our DFT code, with a search for lower electronic states (149 atoms): 287 s on 16 vCPUs (AMD EPYC).", "RPBE single points on 3 structures in our DFT code, with a search for lower electronic states (149 atoms): 158 s on 16 vCPUs (AMD EPYC).", "HSE06-D3(BJ) single points on 3 structures in our DFT code, with a search for lower electronic states (149 atoms): 57 s on one H200.", "r²SCAN+rVV10 force constants by finite differences in our DFT code, 4 runs (144 to 149 atoms): 486 to 1,203 s each on 16 vCPUs (AMD EPYC, Intel Xeon).", "r²SCAN+rVV10 force constants by finite differences in our DFT code (5 atoms): 53 s on 8 vCPUs (AMD EPYC)."]}